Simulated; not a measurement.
{"formula": "PdPtTe3", "space_group": "R-3m", "property": "relaxed structure and formation energy", "method": {"name": "r²SCAN+rVV10", "program": "our DFT code", "known_error": "On layered crystals in our tests, it missed measured formation enthalpies by 0.08 eV per atom and volumes by 1.9% on average. Its competing phases and elements may have used any of our builds. Put on one zero, their energies agreed within 0.13 meV per atom in nine of ten, but about one magnetic run in fifty ended in another state."}, "notes": ["A learned potential took the relaxation's first steps, and DFT finished it. No distortion of lower symmetry was looked for, except any that an order of spins or orbitals brings, so the crystal may be unstable against one.", "The values with spin–orbit coupling rest on a further run, with no atom moved. All the others leave it out. In our tests on six compounds, our DFT code and VASP differed by 0.01 eV per atom on average in the coupling's effect on the formation energy.", "The hull is built from a list of measured and predicted phases of these elements, in the same method. Most of those were relaxed by a learned potential and then loosely by DFT, which in a few left the potential's cell as it was.", "In our tests the cohesive energies of 22 transition metals missed by 0.4 eV per atom on average, and a compound carries its elements' errors in proportion.", "The states at the Fermi level are averaged over about 0.1 eV.", "A label such as Te1 counts that element's sites, in the structure's order.", "The formation energy is relative to fcc Pd (ferromagnetic in r²SCAN+rVV10, unlike the real metal; the moments lower that metal by about 10 meV per Pd atom), fcc Pt and trigonal Te.", "Our list of phases has no other structure of this formula, so none was compared."], "values": {"formation_energy_eV_per_atom": -0.393, "energy_above_hull_meV_per_atom": 13, "cohesive_energy_eV_per_atom": 4.01, "band_gap_eV": 0.0, "states_at_fermi_level_per_eV_per_atom": 0.31, "unenhanced_sommerfeld_coefficient_mJ_per_K2_per_mol_of_atoms": 0.73, "density_g_per_cm3": 9.55, "volume_Å3_per_atom": 23.81, "magnetic_order": "none", "formation_energy_with_spin_orbit_eV_per_atom": -0.374, "band_gap_with_spin_orbit_eV": 0.0, "states_at_fermi_level_with_spin_orbit_per_eV_per_atom": 0.32, "dimensions_of_bonding": 2, "is_polar": false, "nearest_neighbours_Å": {"Pd–Te": 2.62, "Pt–Te": 2.69}, "neighbours": {"Pd": "3 Te at 2.62 Å and 3 Pd at 2.70 Å [3 more Te at 3.48 Å]", "Pt": "6 Te (3 at 2.69 and 3 at 2.71 Å) [PtTe₆ octahedron, angles 83 to 97°]", "Te1": "3 Pt at 2.71 Å", "Te2": "3 Pt at 2.69 Å", "Te3": "3 Pd at 2.62 Å"}, "lowest_mixture_of_other_formulas": [{"formula": "PdPt2Te6", "space_group": "P-31m", "share_of_atoms": 0.45, "formation_energy_eV_per_atom": -0.401, "structure_is_from": "Alexandria"}, {"formula": "PtTe2", "space_group": "P-3m1", "share_of_atoms": 0.3, "formation_energy_eV_per_atom": -0.427, "structure_is_from": "the Materials Project"}, {"formula": "Pd3Te2", "space_group": "R32", "share_of_atoms": 0.25, "formation_energy_eV_per_atom": -0.389, "structure_is_from": "OQMD"}], "energy_above_that_mixture_meV_per_atom": 13}, "structure": {"cell": {"a": 4.028, "c": 50.838}, "sites": [["Pd", "6c", 0, 0, 0.1531], ["Pt", "6c", 0, 0, 0.0518], ["Te", "6c", 0, 0, 0.2543], ["Te", "6c", 0, 0, 0.3586], ["Te", "6c", 0, 0, 0.4627]], "relaxed_in": "r²SCAN+rVV10", "before_relaxation": {"source": "a calculated one, made by putting other elements into a structure from the Materials Project or the Crystallography Open Database and relaxing it with the learned potential PET-OMat", "space_group": "R-3m", "cell": {"a": 4.079, "c": 51.772}, "sites": [["Pd", "6c", 0, 0, 0.1532], ["Pt", "6c", 0, 0, 0.0523], ["Te", "6c", 0, 0, 0.2546], ["Te", "6c", 0, 0, 0.3596], ["Te", "6c", 0, 0, 0.4638]]}}, "notes_on_the_results": {"notes": ["Through its 3 Te, Pd shares corners with 6 Pd (Pd–Te–Pd 100°). Through its 6 Te, Pt shares edges with 6 Pt.", "The strongest bonds, judged by their lengths, form layers, and the shortest contact between those is Te–Te at 3.46 Å.", "No lower state came from starting with parallel or opposed spins."]}, "run_times": {"relaxation_and_ground_state": ["Our DFT code, r²SCAN+rVV10 single point, 11 runs: from 6 s (10 atoms, 169 k-points, light settings) to 51 s (20 atoms, 98 k-points, spin-polarised, light settings) on 4 vCPUs, summing to 3.8 min.", "Our DFT code, r²SCAN+rVV10 relaxation (10 atoms, 196 k-points, 7 steps): 19 s on 4 vCPUs (Intel Xeon 6975P-C).", "Our DFT code, r²SCAN+rVV10 relaxation (10 atoms, 400 k-points, 5 steps): 4 s on one H100 GPU.", "Our DFT code, r²SCAN+rVV10 single point with band energies (10 atoms, 200 k-points, bands at 111 k-points): 56 s on 4 vCPUs (Intel Xeon Platinum 8488C).", "Our DFT code, r²SCAN+rVV10 single point with density of states (10 atoms, 100 k-points, 800-point k-mesh for the density of states): 11 s on 4 vCPUs (AMD EPYC 9R45).", "Our DFT code, r²SCAN+rVV10+SOC single point with density of states (10 atoms, 100 k-points, 800-point k-mesh for the density of states): 45 s on 4 vCPUs (Intel Xeon 6975P-C).", "Together these used 24 vCPU-minutes and 4 s of an H100."]}}